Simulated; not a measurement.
{"formula": "C20H12CuN2O4", "space_group": "C2/c", "property": "orbital make-up of the electronic states", "method": {"name": "r²SCAN+rVV10, with Löwdin's projections of the states", "program": "our DFT code", "known_error": "In our tests on 61 crystals, our DFT code and VASP agreed within 0.05 eV on a centre and 1 point on a share nine times in ten, but another choice of orbitals often changes a share by 10 to 60% of itself, and typically moves a centre by 0.1 eV, or by 0.3 for an early metal's d and 0.7 for a metal's p."}, "notes": ["Our DFT code projects the states on free atoms' orbitals, made orthogonal by Löwdin's method, and our own script averages over energy, so counts and shares are approximate.", "A shell's centre is the mean energy of the middle 80% of its filled states, over all its element's atoms, and its marks are the means around their 10% and 90% points. Its count includes its share of the bonds, so a formally empty shell has one too.", "Energies are from the valence-band top, and states are counted down to −12 eV. A shell may have gaps between its marks, so its centre is a mean and needn't be a level. Weight in a distant band can pull a mark far out, and the centre too.", "The shares of the highest filled and the lowest empty state are means over any states that are degenerate with them. Those within 0.3 eV can differ, since a flatter band nearby can outweigh that state.", "The rest of the states lies in shells that aren't named, such as most elements' outer s, or in no orbital, as between the atoms. Most metals' empty p shells aren't projected on, so their neighbours' counts and shares take in part of that weight.", "The remaining notes are on the crystal's structure and ground state.", "r²SCAN binds monovalent Cu in oxides too weakly against divalent Cu and the metal, by about 0.1 eV for each Cu atom in our test against measurement. So it makes Cu₂O unstable against CuO and Cu, though the real one is stable.", "Without a U, the gap in r²SCAN+rVV10 of a compound with moments on an open d shell can be several times too narrow.", "r²SCAN+rVV10 can choose the wrong magnetic order, or give one to a crystal that really has none."], "caution": "Some of these results are doubtful; see the notes after them.", "values": {"filled_shells": {"N 2p": {"electrons_per_atom": 3.5, "centre_eV": -5.49, "lower_mark_eV": -10.1, "upper_mark_eV": -1.9}, "H 1s": {"electrons_per_atom": 0.7, "centre_eV": -6.21, "lower_mark_eV": -9.9, "upper_mark_eV": -3.7}, "Cu 3d": {"electrons_per_atom": 9.3, "centre_eV": -2.34, "lower_mark_eV": -4.7, "upper_mark_eV": -1.1}, "C 2p": {"electrons_per_atom": 2.6, "centre_eV": -5.33, "lower_mark_eV": -9.6, "upper_mark_eV": -1.6}, "O 2p": {"electrons_per_atom": 4.7, "centre_eV": -3.64, "lower_mark_eV": -7.3, "upper_mark_eV": -1.0}}, "shares_within_0.3_eV_of_the_valence_band_top_percent": {"Cu 3d": 32, "O 2p": 30, "N 2p": 19, "C 2p": 8, "H 1s": 2, "the rest": 9}, "shares_within_0.3_eV_of_the_conduction_band_bottom_percent": {"Cu 3d": 40, "C 2p": 24, "N 2p": 14, "O 2p": 14, "H 1s": 1, "the rest": 7}, "shares_of_the_highest_filled_state_percent": {"O 2p": 34, "Cu 3d": 32, "N 2p": 19, "C 2p": 6, "H 1s": 1, "the rest": 8}, "shares_of_the_lowest_empty_state_percent": {"Cu 3d": 50, "O 2p": 14, "N 2p": 13, "C 2p": 12, "H 1s": 2, "the rest": 10}, "other_spins_edge_below_the_valence_band_top_eV": 0.55, "other_spins_edge_above_the_conduction_band_bottom_eV": 0.28, "top_and_bottom_have_opposite_spins": true}, "structure": {"cell": {"a": 13.092, "b": 11.524, "c": 12.188, "beta": 111.05}, "sites": [["N", "8f", 0.0955, 0.2374, 0.2201], ["H", "8f", 0.0136, 0.3376, 0.6622], ["H", "8f", 0.0208, 0.3564, 0.4651], ["H", "8f", 0.1076, 0.1879, 0.7978], ["H", "8f", 0.157, 0.1935, 0.3954], ["H", "8f", 0.2249, 0.0646, 0.9586], ["H", "8f", 0.206, 0.4442, 0.6253], ["Cu", "4e", 0, 0.3568, 0.25], ["C", "8f", 0.0321, 0.2921, 0.0175], ["C", "8f", 0.0359, 0.2802, 0.907], ["C", "8f", 0.0991, 0.2222, 0.1105], ["C", "8f", 0.1049, 0.1967, 0.8853], ["C", "8f", 0.1621, 0.1775, 0.3098], ["C", "8f", 0.1706, 0.1274, 0.9741], ["C", "8f", 0.1707, 0.1386, 0.0896], ["C", "8f", 0.175, 0.4892, 0.3203], ["C", "8f", 0.2382, 0.0985, 0.2975], ["C", "8f", 0.2423, 0.0766, 0.188], ["O", "8f", 0.0928, 0.4774, 0.2242], ["O", "8f", 0.1881, 0.4336, 0.4114]], "relaxed_in": "r²SCAN+rVV10", "starting_structure": "a measured one from the Crystallography Open Database"}, "ground_state": {"method": "r²SCAN+rVV10", "program": "our DFT code", "energy_above_hull_meV_per_atom": 228, "magnetic_order": "ferromagnetic", "kind_of_order_is_decided_in_this_method": false}, "notes_on_the_results": {"notes": ["What a shell has below the lowest energy that is counted, as in the 2s bands of N, O and F, is left out, so its count can be short. That limit may run through a band here, so the marks and centres of N 2p may depend on it.", "The remaining notes are on the crystal's structure and ground state.", "The crystal's relaxation moved far from the starting structure.", "Its cell's c ends 8% shorter than in the measured structure from which it began. The calculation leaves out thermal and zero-point expansion.", "The magnetic order is undecided, since the lowest states are too close to rank with confidence."]}, "run_times": {"this_property": ["Our DFT code, r²SCAN+rVV10 single point with density of states (78 atoms, 3×3×3 k-mesh, 245-point k-mesh for the density of states, spin-polarised): 7.0 min on 16 vCPUs (AMD EPYC)."]}}